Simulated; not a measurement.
{"formula": "K2BiNpO6", "space_group": "Fm-3m", "property": "refractive index and optical absorption", "method": {"name": "r²SCAN with spin–orbit coupling, by independent particles, with the shift that would give HSE06's gap without the coupling, and without excitons, local fields or phonons", "program": "dft", "known_error": "In our tests it missed 15 measured gaps of compounds of Tl, Pb or Bi by 0.4 eV on average, mostly too low, and eight refractive indices were 4% too high."}, "notes": ["Each transition is smeared by 0.1 eV, which limits how well an onset is placed.", "The remaining notes are on the crystal's structure and ground state.", "Where empty 5f levels set the gap, that in r²SCAN can be far narrower than a hybrid functional's, and we haven't tested it against measurement.", "With spin–orbit coupling a gap in r²SCAN is usually too narrow, so it needn't be nearer the real one than the gap without."], "caution": "Some of these results are doubtful; see the notes after them.", "structure": {"cell": {"a": 8.655}, "sites": [["K", "8c", 0.25, 0.25, 0.25], ["Bi", "4a", 0, 0, 0], ["Np", "4b", 0.5, 0.5, 0.5], ["O", "24e", 0.2669, 0, 0]], "relaxed_in": "r²SCAN", "starting_structure": "a calculated one from the Alexandria database"}, "values": {"refractive_index_at_long_wavelengths": 2.35, "electronic_permittivity": 5.53, "refractive_index_at_589_nm": 2.57, "abbe_number": null, "onset_of_direct_absorption_at_1_per_μm_eV": 2.7, "onset_above_band_gap_eV": 0.75, "onset_of_direct_absorption_at_10_per_μm_eV": 2.89, "direct_absorption_at_589_nm_per_μm": 0.44, "efficiency_of_an_ideal_solar_cell_0.5_μm_thick_by_direct_absorption_percent": 9.6}, "ground_state": {"method": "r²SCAN", "program": "dft", "energy_above_hull_meV_per_atom": 36, "magnetic_order": "none"}, "notes_on_the_results": {"notes": ["Every transition is moved up by 1.36 eV, which without the coupling would make the least direct gap 2.05 eV, as in HSE06. The coupling narrows r²SCAN's least direct gap by 0.08 eV, to 0.61 eV, which the shift makes 1.97 eV. It narrows r²SCAN's band gap by 0.10 eV, and the same change turns the 2.05 eV in HSE06 into 1.95 eV.", "Direct absorption that is under 1 per μm, but can still matter in a thick piece, begins at the least direct gap of 1.97 eV.", "Up to 9 eV, the mean ε₂, smoothed by 0.1 eV, has peaks of 5.3 at 3.1 eV, 11 at 4.4 eV and 5.1 at 5.9 eV.", "Light of 589 nm lies above the direct gap, so the index there is the real part of a complex one, which we haven't tested and which can change fast with the wavelength. The index rises by 0.2607 from 656 to 486 nm, for an Abbe number of 6.0, which doesn't count, since the crystal absorbs at or near those wavelengths.", "Sunlight (AM1.5G) offers 15.7 mA/cm² above the band gap of 1.95 eV, of which a film 500 nm thick on a mirror, with no reflection at its front, absorbs 6.4. With only the radiative loss of a perfect absorber with that gap, a film's efficiency would be 9.6%. That is as uncertain as the absorption near the edge.", "Without the coupling, by the same functional and shift, absorption would reach 1 per μm at 3.02 eV, which is 0.97 eV above its band gap of 2.05 eV; at 589 nm the absorption would be 0.01 per μm and the index 2.47; a film's efficiency would be 2.7%.", "With an empty 5f shell, the real absorption can begin far under HSE06's gap. UO₃'s begins about 1 eV under it (Wei et al., Chem. Sci. 16, 6744, 2025), and uranyl salts absorb from 2.5 eV (Skrodzki et al., Sci. Rep. 8, 11629, 2018), though our HSE06 gives UO₂F₂ a gap of 5.0 eV. The shift exceeds the unshifted direct gap with the coupling, so the strength of the absorption near the edge is uncertain. r²SCAN misplaces the f levels of Np, so the transitions from or to them are unreliable.", "HSE06's own gap with the coupling is 1.58 eV, where this spectrum takes 1.95."]}, "run_times": {"this_property": ["HSE06 single point with band energies (10 atoms, 5×5×5 k-mesh, bands at 3 k-points): 42 s on 16 vCPUs (AMD EPYC).", "r²SCAN+SOC single point with band energies (10 atoms, 5×5×5 k-mesh, with a search for the band edges over many further k-points): 41 s on 16 vCPUs (Intel Xeon).", "r²SCAN+SOC ground state and band symmetries (10 atoms, 4×4×4 k-mesh): 15 s on 16 vCPUs (AMD EPYC).", "r²SCAN+SOC single point with independent-particle optics (10 atoms, 6×6×6 k-mesh, 30×30×30 k-mesh for the optics, 92 empty bands): 32 min on 16 vCPUs (AMD EPYC).", "r²SCAN single point with independent-particle optics (10 atoms, 6×6×6 k-mesh, 30×30×30 k-mesh for the optics, 46 empty bands): 93 s on 16 vCPUs (AMD EPYC).", "r²SCAN single point with independent-particle optics (10 atoms, 6×6×6 k-mesh, 46 empty bands, k·p interpolation between the k-points): 58 s on 4 vCPUs (AMD EPYC).", "Together these used 9.5 vCPU-hours."]}}